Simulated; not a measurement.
{"formula": "Yb", "space_group": "Fm-3m", "property": "sound speeds, the Debye temperature, and rough estimates of the thermal conductivity", "method": {"name": "Christoffel's equation for sound, starting from the crystal as relaxed in BLYP", "program": "dft", "run_in": "BLYP", "by_quantity": ["Debye temperature, longitudinal speed of sound, transverse speed of sound: BLYP, from the elastic constants"], "in_general": "The elastic constants, from strained cells in the ground state's own method, give the speeds and the Debye temperature. Cahill's model gives the conductivity of a glass, and Slack's formula a rough one for the crystal, with no scattering calculated and the anharmonicity guessed from Poisson's ratio. In our test on 51 measured crystals, with r²SCAN's elastic constants, Slack's was typically off by a factor of 2.6, either way. The ground state's own program gives the stresses. Our own scripts fit the elastic constants to them, and apply the published formulas."}, "values": {"longitudinal_sound_speed_of_a_polycrystal_in_km/s": 2.07, "shear_sound_speed_of_a_polycrystal_in_km/s": 1.23, "Debye_mean_of_the_sound_speeds_in_km/s": 1.28, "highest_sound_speed_in_any_direction_in_km/s": 2.48, "lowest_sound_speed_in_any_direction_in_km/s": 0.73, "acoustic_impedance_of_a_polycrystal_in_MRayl": 16.0, "Debye_temperature_from_the_elastic_constants_in_K": 114, "least_lattice_thermal_conductivity_at_300_K_by_Cahill's_model_in_W/(m_K)": 0.22, "lattice_thermal_conductivity_at_300_K_by_Slack's_formula_in_W/(m_K)": null}, "structure": {"cell": {"a": 5.303}, "sites": [["Yb", "4a", 0, 0, 0]], "relaxed_in": "BLYP", "starting_structure": "a measured one from the Crystallography Open Database"}, "notes_on_the_results": {"notes": ["Sound, from the elastic constants by the DFT code's BLYP: in a polycrystal 2.07 km/s lengthwise and 1.23 in shear, from a bulk modulus of 17.6 GPa, a shear modulus of 11.6 GPa and a density of 7.71 g/cm³. Its acoustic impedance is 16.0 MRayl.", "The three waves' speeds in km/s are 1.73, 1.70 and 1.70 along a. Over all directions they range from 0.73 to 2.48.", "Debye temperature: 114 K, from a mean speed of 1.28 km/s, which is over the single crystal's directions and weights the slowest waves most.", "Cahill's model gives 0.22 W/(m K) at 300 K for the conductivity that its lattice would have as a glass, which is roughly the least that it could have.", "In BLYP it is a metal, whose electrons carry and scatter heat, so Slack's estimate is left out."]}, "run_times": {"this_calculation": ["BLYP relaxation in a fixed cell for the elastic constants, 2 runs (1 atom, 22×22×22 k-mesh, 1 step): 21 s each on 4 vCPUs (AMD EPYC)."]}}